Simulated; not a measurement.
{"formula": "CaScInCl6", "space_group": "P-31c", "property": "refractive index and optical absorption", "method": {"name": "r²SCAN+rVV10 by independent particles, moved to HSE06's gap, without excitons, local fields, phonons or spin–orbit coupling", "program": "dft", "known_error": "In our tests on 54 crystals with direct gaps over 1.2 eV, it missed the refractive index measured below the gap by 3% on average, while Abbe numbers were about a quarter too high, and absorption near the edge was often only half the measured."}, "notes": ["The onsets share the error of HSE06's gap. In our tests on 31 oxides and halides of Zn, Cd, Ga, In, Ge, Sn or Sb, HSE06's gap was nearly always narrower than the measured one, by 0.55 eV on average.", "The remaining notes are on the crystal's structure and ground state.", "The gap of a halide in r²SCAN+rVV10 is typically 25 to 35% too narrow, by our tests."], "structure": {"cell": {"a": 6.859, "c": 12.925}, "sites": [["Ca", "2c", "1/3", "2/3", 0.25], ["Sc", "2d", "2/3", "1/3", 0.25], ["In", "2b", 0, 0, 0], ["Cl", "12i", 0.0247, 0.3863, 0.6371]], "relaxed_in": "r²SCAN+rVV10", "starting_structure": "a calculated one from the Alexandria database"}, "values": {"refractive_index_at_long_wavelengths": 1.83, "electronic_permittivity": 3.35, "refractive_index_at_589_nm": 1.89, "birefringence_at_long_wavelengths": 0.002, "birefringence_at_589_nm": 0.007, "abbe_number": 19, "onset_of_direct_absorption_at_1_per_μm_eV": 3.79, "onset_above_band_gap_eV": 0.24, "onset_of_direct_absorption_at_10_per_μm_eV": 3.94, "direct_absorption_at_589_nm_per_μm": 0, "efficiency_of_an_ideal_solar_cell_0.5_μm_thick_by_direct_absorption_percent": 0.3}, "ground_state": {"method": "r²SCAN+rVV10", "program": "dft", "energy_above_hull_meV_per_atom": 21, "magnetic_order": "none"}, "notes_on_the_results": {"notes": ["Every transition is moved up by 0.90 eV, which makes the least direct gap 3.70 eV, as in HSE06. The band gap in HSE06 is 3.55 eV, and without phonons nothing is absorbed between the two.", "The transition across r²SCAN+rVV10's least direct gap, at Γ, is weak: its Kane energy 2|p|²/m is 0.32 eV, as a mean over polarisations (0.48 across c and 0.00 along c). That is summed over the 2 transitions within about 0.03 eV of the lowest. The first transition at that point whose mean Kane energy is 1 eV or more lies 1.50 eV higher.", "Some polarisation reaches 1 per μm at 3.75 eV, and at 3.85 eV all of them do, a spread of 0.09 eV. By axis, it is first reached at 3.75 eV across c and 3.85 eV along c.", "Up to 11 eV, the mean ε₂, smoothed by 0.1 eV, has peaks of 3.0 at 4.1 eV, 6.1 at 6.1 eV, 4.2 at 8.4 eV and 2.5 at 9.7 eV."]}, "run_times": {"this_property": ["HSE06 single point with band energies (18 atoms, 32 k-points, bands at 2 k-points): 33 s on 16 vCPUs (AMD EPYC).", "r²SCAN+rVV10 single point with independent-particle optics (18 atoms, 48 k-points, 189 bands, k·p interpolation between the k-points): 2.0 min on 4 vCPUs (Intel Xeon).", "r²SCAN+rVV10 single point with independent-particle optics (18 atoms, 48 k-points, 1 k-point for the optics, 60 empty bands): 57 s on 4 vCPUs (Intel Xeon).", "Together these used 21 vCPU-minutes."]}}